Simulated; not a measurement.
{"material": "amorphous Hf₀.₇Nb₀.₃O₂.₁₅ on monolayer WS₂", "family": "amorphous insulators on monolayer channels", "design": {"channel": "WS2", "host": "Hf", "guest": "Nb", "share": 0.3, "nitrogen": 0}, "what": "one cell of amorphous Hf₀.₇Nb₀.₃O₂.₁₅", "formula": "Hf23Nb10O71", "method": "Quenched from the melt with the learned potential PET-MAD, which also gave the vibrations, and relaxed with its cell in r²SCAN (our DFT code). The gap with vibrations is from one snapshot, so its difference from the gap at rest is noisy. A gap is at Γ. It passes over one filled level for every 20 anions, and up to as many empty ones that are spread over fewer than ten atoms. The optical permittivity is from r²SCAN in VASP.", "check_against_measurements": {"summary": "This method failed its check, against 20 barriers for holes by photoemission on MoS₂ and WS₂ of one or more layers. A change of insulator was 1.31 eV off (root mean square), where 0.5 was allowed and predicting no change gives 1.28. The values were 1.0 eV off, and the worst, one each of TiO₂ and ZnO, 2.5 eV. Three changes of channel on silica were 0.95 eV off, against 0.57. Six conduction edges by internal photoemission were from 0.4 eV too low to 1.4 eV too high. These figures are from before hydrogen was tethered to the anions in the melt. The channel's gap, which the barrier for electrons subtracts, is unchecked, as are the density, the permittivity and the bonds.", "properties": {}}, "caveats": ["By our own rule, a cell is partly crystallised if its cations' strongest Bragg peak is over half a perfect crystal's. Glassy ones have 0.15 to 0.4 of it, and some lie between.", "The hybrid's gaps of these glasses can miss those of real films by about 2 eV either way. Silica's is 9.9 eV against a measured 8.9 (Afanas'ev and Stesmans, 2000)."], "quench_ps": 13.8, "partly_crystallised": false, "density_g_cm3": 6.909, "optical_permittivity_zz": 4.099, "gap_ev": {"r2scan": 3.785, "hse06": 4.845, "dielectric_dependent_pbe0": 5.557, "dielectric_dependent_pbe0_with_vibrations": 5.431}, "cations": {"Hf": {"anions_around": 6.304, "median_bond_angstrom": 2.097}, "Nb": {"anions_around": 5.9, "median_bond_angstrom": 2.008}}, "largest_force_left_ev_angstrom": 0.04, "structure_from_learned_potential": {"lattice_angstrom": [[11.473, 0.0, 0.0], [0.0, 11.473, 0.0], [0.0, 0.0, 11.473]], "sites_fractional": [["O", 0.7668, 0.6996, 0.4335], ["Hf", 0.7503, 0.3262, 0.3429], ["Hf", 0.4955, 0.2285, 0.5249], ["Hf", 0.3487, 0.4938, 0.3772], ["O", 0.4085, 0.8158, 0.0928], ["O", 0.5405, 0.2629, 0.6963], ["O", 0.4603, 0.0564, 0.5498], ["Hf", 0.3478, 0.7695, 0.4553], ["Hf", 0.6893, 0.1506, 0.7196], ["Nb", 0.0443, 0.3381, 0.446], ["O", 0.7026, 0.07, 0.087], ["O", 0.6527, 0.7753, 0.6404], ["Hf", 0.8509, 0.0973, 0.4928], ["Nb", 0.3267, 0.991, 0.6407], ["O", 0.1475, 0.7953, 0.1633], ["O", 0.8344, 0.9178, 0.3174], ["O", 0.8865, 0.461, 0.9784], ["O", 0.9468, 0.5656, 0.7464], ["Hf", 0.8734, 0.6422, 0.8967], ["O", 0.8558, 0.2867, 0.5041], ["Nb", 0.8572, 0.0674, 0.9905], ["Hf", 0.6244, 0.6144, 0.4949], ["O", 0.9864, 0.4872, 0.5346], ["O", 0.2848, 0.6125, 0.5245], ["O", 0.4265, 0.2364, 0.9639], ["O", 0.9591, 0.7245, 0.2977], ["O", 0.7686, 0.4207, 0.1847], ["O", 0.618, 0.404, 0.9849], ["O", 0.1308, 0.2321, 0.8382], ["Hf", 0.6923, 0.5409, 0.0775], ["O", 0.1684, 0.9672, 0.7256], ["O", 0.0125, 0.7439, 0.953], ["Nb", 0.6128, 0.6545, 0.7623], ["O", 0.7755, 0.0051, 0.8657], ["O", 0.184, 0.4853, 0.6879], ["O", 0.3884, 0.9729, 0.7831], ["O", 0.6418, 0.2113, 0.8889], ["Hf", 0.0938, 0.886, 0.8708], ["O", 0.1665, 0.0437, 0.2116], ["O", 0.1796, 0.4027, 0.3965], ["O", 0.0217, 0.1715, 0.4045], ["O", 0.4975, 0.6275, 0.6216], ["Nb", 0.4452, 0.2407, 0.2595], ["O", 0.9773, 0.9542, 0.4844], ["O", 0.526, 0.9917, 0.9734], ["O", 0.8467, 0.0892, 0.6672], ["Hf", 0.0107, 0.6995, 0.1354], ["O", 0.5161, 0.5303, 0.3964], ["O", 0.3567, 0.8729, 0.3075], ["Hf", 0.5002, 0.3412, 0.8493], ["O", 0.3957, 0.3936, 0.5396], ["O", 0.8656, 0.2282, 0.979], ["Nb", 0.7107, 0.9908, 0.2405], ["O", 0.5679, 0.6178, 0.1543], ["O", 0.5886, 0.2417, 0.1636], ["O", 0.7988, 0.1542, 0.3209], ["O", 0.2912, 0.1598, 0.6444], ["O", 0.1361, 0.7304, 0.7204], ["O", 0.3504, 0.6532, 0.3073], ["Hf", 0.3689, 0.5101, 0.6606], ["O", 0.5351, 0.7703, 0.4167], ["O", 0.782, 0.3293, 0.7372], ["O", 0.005, 0.0101, 0.9419], ["O", 0.3757, 0.1939, 0.3953], ["O", 0.5031, 0.5111, 0.7929], ["Hf", 0.7683, 0.352, 0.9066], ["Hf", 0.9529, 0.4038, 0.1424], ["Hf", 0.4202, 0.8722, 0.9241], ["Nb", 0.0727, 0.5984, 0.6478], ["O", 0.7112, 0.5627, 0.8876], ["O", 0.6694, 0.1595, 0.5418], ["Hf", 0.2654, 0.9132, 0.1631], ["O", 0.9338, 0.3827, 0.3191], ["O", 0.0051, 0.7255, 0.5355], ["Hf", 0.5842, 0.9241, 0.5287], ["O", 0.7641, 0.7556, 0.8237], ["Hf", 0.0191, 0.1153, 0.2369], ["O", 0.8325, 0.6586, 0.0732], ["O", 0.0356, 0.2556, 0.1465], ["O", 0.6099, 0.0071, 0.365], ["Hf", 0.78, 0.8986, 0.7171], ["O", 0.7124, 0.5572, 0.6517], ["O", 0.9564, 0.8742, 0.7392], ["Hf", 0.0736, 0.8771, 0.6042], ["O", 0.5744, 0.2887, 0.3756], ["O", 0.3388, 0.368, 0.7767], ["O", 0.2448, 0.8997, 0.9639], ["O", 0.508, 0.741, 0.8527], ["O", 0.7294, 0.4613, 0.4577], ["O", 0.2291, 0.8901, 0.5206], ["Nb", 0.5374, 0.1414, 0.0377], ["O", 0.9041, 0.0185, 0.1446], ["O", 0.0804, 0.2887, 0.6016], ["O", 0.374, 0.3831, 0.2391], ["Hf", 0.829, 0.4362, 0.6012], ["Nb", 0.8879, 0.7988, 0.4195], ["Hf", 0.4942, 0.7532, 0.2316], ["O", 0.4163, 0.1049, 0.1558], ["O", 0.7697, 0.9235, 0.5314], ["O", 0.6251, 0.9906, 0.6991], ["O", 0.0567, 0.5379, 0.1433], ["O", 0.4269, 0.8531, 0.5917], ["O", 0.6341, 0.858, 0.1914], ["Nb", 0.2014, 0.2813, 0.7168]]}, "structure_after_r2scan": {"lattice_angstrom": [[11.388, -0.288, 0.041], [-0.288, 11.278, -0.133], [0.041, -0.133, 11.557]], "sites_fractional": [["O", 0.7667, 0.7098, 0.4209], ["Hf", 0.7384, 0.3304, 0.3283], ["Hf", 0.4774, 0.2244, 0.5316], ["Hf", 0.3453, 0.4852, 0.3793], ["O", 0.4205, 0.8197, 0.0989], ["O", 0.5394, 0.266, 0.6948], ["O", 0.4583, 0.048, 0.545], ["Hf", 0.3473, 0.7659, 0.461], ["Hf", 0.6908, 0.1574, 0.7136], ["Nb", 0.0346, 0.3352, 0.4305], ["O", 0.7111, 0.0885, 0.0945], ["O", 0.657, 0.7736, 0.6395], ["Hf", 0.8448, 0.0978, 0.4867], ["Nb", 0.3329, 0.9851, 0.6501], ["O", 0.1632, 0.7738, 0.1604], ["O", 0.8621, 0.965, 0.3382], ["O", 0.8964, 0.4756, 0.9611], ["O", 0.9427, 0.568, 0.7279], ["Hf", 0.8806, 0.6512, 0.8863], ["O", 0.8492, 0.2899, 0.4982], ["Nb", 0.8683, 0.0865, 0.9994], ["Hf", 0.6272, 0.6159, 0.4952], ["O", 0.9925, 0.4864, 0.5205], ["O", 0.2685, 0.6083, 0.5321], ["O", 0.4272, 0.2335, 0.9716], ["O", 0.9589, 0.7609, 0.2858], ["O", 0.7695, 0.429, 0.1728], ["O", 0.6114, 0.4078, 0.9831], ["O", 0.1116, 0.2246, 0.8179], ["Hf", 0.6902, 0.5495, 0.0754], ["O", 0.1755, 0.9707, 0.7373], ["O", 0.0237, 0.748, 0.9563], ["Nb", 0.6126, 0.6554, 0.7621], ["O", 0.7942, 0.0185, 0.8742], ["O", 0.1754, 0.476, 0.6964], ["O", 0.3966, 0.9746, 0.7916], ["O", 0.6401, 0.2162, 0.8845], ["Hf", 0.0996, 0.9021, 0.8855], ["O", 0.1594, 0.0254, 0.219], ["O", 0.1733, 0.3981, 0.3778], ["O", 0.0073, 0.1641, 0.3967], ["O", 0.4942, 0.6248, 0.6217], ["Nb", 0.4417, 0.2339, 0.2676], ["O", 0.9838, 0.9597, 0.5072], ["O", 0.5394, 0.0009, 0.9787], ["O", 0.8465, 0.0932, 0.6648], ["Hf", 0.0106, 0.6928, 0.1323], ["O", 0.5147, 0.5214, 0.4037], ["O", 0.3593, 0.8686, 0.3149], ["Hf", 0.4921, 0.3391, 0.8498], ["O", 0.3786, 0.3892, 0.5445], ["O", 0.8567, 0.257, 0.9859], ["Nb", 0.7232, 0.994, 0.2367], ["O", 0.5653, 0.6149, 0.1608], ["O", 0.5932, 0.2561, 0.1764], ["O", 0.7828, 0.1616, 0.3146], ["O", 0.3028, 0.1585, 0.6419], ["O", 0.1403, 0.7275, 0.7162], ["O", 0.3528, 0.6461, 0.3157], ["Hf", 0.3629, 0.5082, 0.6675], ["O", 0.5354, 0.7693, 0.4219], ["O", 0.7853, 0.3341, 0.7284], ["O", 0.0189, 0.0291, 0.9578], ["O", 0.361, 0.1868, 0.3975], ["O", 0.4992, 0.5113, 0.795], ["Hf", 0.7647, 0.3703, 0.8943], ["Hf", 0.94, 0.3814, 0.1225], ["Hf", 0.4284, 0.8763, 0.9316], ["Nb", 0.0837, 0.5936, 0.6366], ["O", 0.7148, 0.561, 0.8804], ["O", 0.6633, 0.1417, 0.542], ["Hf", 0.2725, 0.908, 0.169], ["O", 0.9281, 0.3694, 0.3018], ["O", 0.0014, 0.7285, 0.53], ["Hf", 0.5894, 0.9265, 0.5319], ["O", 0.7613, 0.7598, 0.8245], ["Hf", 0.0047, 0.078, 0.242], ["O", 0.8325, 0.6686, 0.0627], ["O", 0.9973, 0.2124, 0.14], ["O", 0.6215, 0.9924, 0.3642], ["Hf", 0.7846, 0.9056, 0.72], ["O", 0.7054, 0.5534, 0.6472], ["O", 0.9606, 0.8731, 0.7551], ["Hf", 0.0746, 0.8763, 0.6171], ["O", 0.5663, 0.2823, 0.3888], ["O", 0.3319, 0.3625, 0.7794], ["O", 0.2539, 0.9067, 0.9751], ["O", 0.5096, 0.7441, 0.8537], ["O", 0.7371, 0.4702, 0.4467], ["O", 0.2315, 0.886, 0.5309], ["Nb", 0.5491, 0.1554, 0.0407], ["O", 0.8863, 0.9844, 0.1335], ["O", 0.0849, 0.2818, 0.581], ["O", 0.3732, 0.3745, 0.2413], ["Hf", 0.83, 0.4434, 0.5928], ["Nb", 0.8946, 0.8117, 0.4228], ["Hf", 0.4989, 0.7552, 0.2375], ["O", 0.424, 0.0993, 0.159], ["O", 0.773, 0.9205, 0.5336], ["O", 0.6295, 0.9879, 0.7097], ["O", 0.0413, 0.5265, 0.1428], ["O", 0.4293, 0.8477, 0.6007], ["O", 0.6529, 0.8495, 0.1911], ["Nb", 0.1939, 0.2754, 0.7038]]}, "run_times": ["r²SCAN and HSE06 on the channel in our DFT code, 2 runs (3 to 12 atoms): 22 to 28 s each on 16 vCPUs (AMD EPYC, Intel Xeon).", "melt, quench and vibrations of the glass with PET-MAD, 6 runs (104 atoms): 2,087 to 2,902 s each on 4 vCPUs (AMD EPYC).", "r²SCAN relaxation of the glass in our DFT code, 6 runs (104 atoms): 132 to 905 s each on 16 vCPUs (AMD EPYC, Intel Xeon).", "levels of the glass in our DFT code, once with HSE06 and twice with dielectric-dependent PBE0, 6 runs (104 atoms): 396 to 592 s each on 16 vCPUs (AMD EPYC, Intel Xeon).", "melt and quench of the film with PET-MAD, 16 runs (119 atoms): 1,606 to 1,951 s each on 4 vCPUs (AMD EPYC).", "relaxation of the sheet on the film with PET-MAD and D3, 16 runs (155 atoms): 489 to 597 s each on 4 vCPUs (AMD EPYC).", "r²SCAN+rVV10 relaxation of the stack in our DFT code, 16 runs (155 atoms): 74 to 277 s each on 16 vCPUs (AMD EPYC, Intel Xeon)."]}